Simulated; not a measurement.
{"formula": "Ba2HfTcO6", "space_group": "Fm-3m", "property": "Bader charges", "method": {"name": "r²SCAN, with Bader's analysis of the density", "program": "our DFT code", "known_error": "In our tests on over 100 crystals, our DFT code's and VASP's mean charges of an element differed by 0.01 e in the median, and by about 0.3 e at most, in perchlorates, where our DFT code's match a calculation with all the electrons."}, "notes": ["A Bader charge is not an oxidation state: in a salt it's usually smaller, and in an alloy it also counts how the atoms share the space.", "Our own script averages the atoms' charges, and gives any maximum of the density on a bond between two like atoms of a non-metal or metalloid to those atoms.", "The values leave out spin–orbit coupling.", "The remaining notes are on the crystal's structure and ground state.", "r²SCAN can choose the wrong magnetic order, or give one to a crystal that really has none."], "caution": "The crystal's structure or ground state is in some doubt; see the notes after the results.", "values": {"mean_charges_e": {"Ba": 1.58, "Hf": 2.64, "Tc": 2.12, "O": -1.32}, "mean_basin_volumes_Å3": {"Ba": 21.4, "Hf": 9.8, "Tc": 10.4, "O": 12.6}}, "structure": {"cell": {"a": 8.212}, "sites": [["Ba", "8c", 0.25, 0.25, 0.25], ["Hf", "4a", 0, 0, 0], ["Tc", "4b", 0.5, 0.5, 0.5], ["O", "24e", 0.2534, 0, 0]], "relaxed_in": "r²SCAN", "starting_structure": "a calculated one from the Alexandria database"}, "ground_state": {"method": "r²SCAN", "program": "our DFT code", "energy_above_hull_meV_per_atom": 0, "magnetic_order": "antiferromagnetic"}, "notes_on_the_results": {"notes": ["The remaining notes are on the crystal's structure and ground state.", "Without a U, the gap in r²SCAN of a compound with moments on an open d shell can be several times too narrow."]}, "run_times": {"this_property": ["Our DFT code, r²SCAN single point with Bader charges (20 atoms, 150 k-points, spin-polarised): 34 s on 16 vCPUs (Intel Xeon)."]}}